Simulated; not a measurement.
{"formula": "PbHgO", "space_group": "P4/nmm", "property": "electric field gradients and quadrupole couplings", "method": {"name": "r²SCAN+rVV10", "program": "dft", "known_error": "These runs use's own PAW data, which differ from the ground state's."}, "notes": ["The gradients are for atoms at rest. Vzz is the tensor's principal value of largest size. A coupling is the size of eQVzz/h, for the isotope's tabulated quadrupole moment Q (Stone, IAEA, INDC(NDS)-0833, 2021).", "Spin–orbit coupling is left out, which can move the gradients at and beside Pb and Hg. In our tests it moved some heavy elements' by next to nothing, and Bi's in Bi₂Se₃ by over half.", "We haven't compared a gradient at Pb and Hg with measurement, so the known error doesn't cover it."], "caution": "Some of these results are doubtful; see the notes after them.", "values": {"sites": {"Pb": {"Vzz_1e21_V_per_m2": -24.0, "asymmetry": 0.0}, "Hg": {"Vzz_1e21_V_per_m2": 1.6, "asymmetry": 0.0, "Vzz_axis": "along c", "isotope": "201Hg", "quadrupole_coupling_size_MHz": 14.9, "highest_NQR_line_MHz": 7.47}, "O": {"Vzz_1e21_V_per_m2": 0.07, "asymmetry": 0.0, "isotope": "17O", "quadrupole_coupling_size_MHz": 0.044, "highest_NQR_line_MHz": 0.013}}}, "structure": {"origin_choice": 2, "cell": {"a": 3.976, "c": 8.625}, "sites": [["Pb", "2c", 0.25, 0.25, 0.1377], ["Hg", "2c", 0.25, 0.25, 0.5946], ["O", "2a", 0.75, 0.25, 0]], "relaxed_in": "r²SCAN+rVV10", "starting_structure": "a calculated one from the Alexandria database"}, "ground_state": {"method": "r²SCAN+rVV10", "program": "dft", "energy_above_hull_meV_per_atom": 30, "magnetic_order": "none"}, "notes_on_the_results": {"notes": ["At Pb and O, a coarser mesh of k-points may change the gradient by up to a quarter, or by 0.04 × 10²¹ V/m² where it is small.", "The remaining notes are on the crystal's structure and ground state.", "The crystal's strongest bonds, judged by their lengths, formed layers before its relaxation, and now form a three-dimensional network.", "The ground state's bands, in r²SCAN+rVV10, touch or overlap only slightly, and that functional can close a real gap."]}, "run_times": {"this_property": ["r²SCAN+rVV10 single point with electric field gradients (6 atoms, 2,890 k-points): 59 s on 4 vCPUs (Intel Xeon).", "r²SCAN+rVV10 single point with electric field gradients on a coarser k-mesh as a check (6 atoms, 1,280 k-points): 20 s on 4 vCPUs (Intel Xeon).", "Together these used 5.3 vCPU-minutes."]}}